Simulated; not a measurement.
{"formula": "SrCuZn2Ga", "space_group": "Imm2", "property": "optical response and colour of a metal", "method": {"name": "r²SCAN", "program": "dft", "known_error": "In our tests on 21 metals, its reflectance near 633 nm missed the measured one by 4 percentage points in the median, but by 19 to 28 in copper, TiN and AuAl₂, and in an earlier test by 38 in VN."}, "notes": ["The spectrum is that of independent particles, without local fields or spin–orbit coupling. The free electrons' damping isn't calculated, but taken as 0.1 eV. The transitions between bands are smeared by 0.1 eV, and their lifetimes, which would smooth peaks and dips, are left out.", "A reflectance is a flat surface's at normal incidence, and the colour is that of its mirror reflection in daylight. They and ε are means over polarisations. The film is free-standing and has that mean ε, and the sunlight is AM1.5G. The sphere is far smaller than the wavelength, and a value for a range is a mean over photon energy. The dip is the lowest clear local minimum from 390 to 750 nm, and its place is only rough.", "r²SCAN puts the filled d bands of Cu too high, so any transitions from them begin too low, in a true metal by some tenths of an eV.", "The lowest plasmon is taken as the first energy at which ε₁ rises through zero with an ε₂ under 2, or under 5 if that zero is sharp. The strongest peak of energy loss can lie far higher. Over 8 eV ε₁ often grazes zero, so the plasmon can be many eV wide, and another zero could have counted. Its energy hasn't been tested against measurement."], "values": {"unscreened_plasma_energy_of_free_electrons_eV": 5.8, "least_unscreened_plasma_energy_over_polarisations_eV": 4.99, "polarisation_of_plasmon_and_onset": "along a", "lowest_plasmon_eV": 11.99, "interband_onset_eV": null, "reflectance_percent": {"450 nm": 70, "550 nm": 77, "633 nm": 71, "650 nm": 70}, "permittivity_at_633_nm": {"ε1": -15, "ε2": 20}, "dip_in_reflectance": {"wavelength_nm": 650, "reflectance_percent": 70}, "interband_ε2": {"0.5 eV": 58, "0.75 eV": 34, "1 eV": 39, "1.25 eV": 31, "1.5 eV": 30, "2 eV": 19, "3 eV": 4.6, "5 eV": 4.9}, "plasmonic_quality_−ε1/ε2_at_633_nm": 0.76, "colour_CIELAB": {"L*": 89, "a*": -4, "b*": 4, "C*": 6}, "sunlight_absorbed_by_an_opaque_piece_percent": 27, "daylight_through_a_10_nm_film_percent": 26, "width_of_hyperbolic_range_eV": 0.0, "absorption_of_a_small_sphere_in_water_um2_per_um3": {"400 to 700 nm": 24, "700 to 1350 nm": 3.7}, "mean_interband_ε2_from_800_to_2500_nm": 36}, "structure": {"cell": {"a": 4.288, "b": 4.296, "c": 10.532}, "sites": [["Sr", "2a", 0, 0, 0], ["Cu", "2a", 0, 0, 0.3748], ["Zn", "2a", 0, 0, 0.6157], ["Zn", "2b", 0, 0.5, 0.2538], ["Ga", "2b", 0, 0.5, 0.756]], "relaxed_in": "r²SCAN", "starting_structure": "a calculated one from the Alexandria database"}, "ground_state": {"method": "r²SCAN", "program": "dft", "energy_above_hull_meV_per_atom": 67, "magnetic_order": "none"}, "notes_on_the_results": {"notes": ["The free electrons' plasma energy is 5.80 eV (6.2 along a, 6.1 along b and 5.0 along c). The plasmon is given for light polarised along a, where the crystal conducts best. With the transitions between bands, the lowest plasmon lies at 11.99 eV, where that polarisation's ε₁ rises through zero and ε₂, with the free electrons' part, is 0.59.", "Up to 8 eV, the mean ε₂ of the transitions between bands has a local peak of 7.5 at 4.1 eV. For light polarised along a, the ε₂ of the transitions between bands is already over 1 at 0.3 eV, the lowest energy that is looked at, so no onset is given. A clear window, in which it stays under 1 just above the plasmon, is looked for only where the plasmon lies under 5 eV.", "At 633 nm, depending on the polarisation, it reflects 74% along a, 67% along b and 72% along c, a contrast of 6 points by the unrounded values.", "Between 0.5 and 5 eV, a small sphere of it in water absorbs with its most prominent peak at 3.20 eV, where its cross-section for each volume is 71 μm² per μm³ and ε is −4.1 + 4.4i for the polarisation that absorbs most. By 5 eV that cross-section has risen further, to 113. The sphere's plasmon needs ε₁ near −3.5 and a small ε₂.", "From 3.32 eV to 4.22 eV, ε₁ is negative for one polarisation and positive for another. But to count as hyperbolic it has to be larger in size than ε₂ in both, and no such range is 0.05 eV wide. Within that stretch it comes nearest at 3.88 eV, where ε is −2.9 + 7.3i along a, −3.4 + 7.7i along b and 2.5 + 6.4i along c."]}, "run_times": {"this_property": ["r²SCAN single point with independent-particle optics (5 atoms, 576 k-points, 69 bands, k·p interpolation between the k-points): 77 s on 4 vCPUs (AMD EPYC)."]}}